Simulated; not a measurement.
{"material": "amorphous Zr₇₃Hf₂₇ oxynitride with 26% N", "family": "amorphous high-κ oxides", "design": {"base": "Zr", "second": "Hf", "second_percent": 27, "third": null, "third_percent": 0, "fourth": null, "fourth_percent": 0, "nitrogen": 26}, "nominal_atomic_percent": {"Hf": 9.75, "N": 16.61, "O": 47.28, "Zr": 26.35}, "method": "One cell of this glass, which learned potentials quenched from the melt and DFT then relaxed. One cell's values scatter about the glass's. Springs kept the hot anions from pairing. So fast a quench leaves more disorder than a real glass has, and the composition may really crystallise or unmix. VASP then calculated the cells in r²SCAN+rVV10 at one k-point, without spin. A cell counts as relaxed if no force is over 0.15 eV/Å. A learned potential proposes how the ions follow a strain or a field, and directions in which it slides are pinned. That can leave one cell's modulus a fifth too high. The moduli are Voigt's averages, an upper bound. Neighbours are counted within 1.32 times the cation's usual distance to its three nearest anions, and their means are over the cations. The mean bond length averages each kind of bond's median. The formation energy is from the elements' crystals and molecules, whose runs had their own cutoff and k-meshes, with no correction. The electrons' responses are plain r²SCAN's. The spectrum is of independent electrons on a finer mesh, with the empty bands raised by HSE06's shift. Tauc's line is fitted where α is 30,000 to 200,000 per cm, and no gap is given where it ends well below the cells' lowest transitions. The index is at 633 nm, from ε∞ in a finite field, with that spectrum's dispersion.", "check_against_measurements": {"summary": "Against measurements on dense films and bulk glasses of oxides and oxynitrides, this method's mean error, and its root-mean-square error in a change, were: density 1% low and 5% (45 cases); Young's modulus 18% low and 21% (29 cases); index 1% high and 3% (34 cases); dielectric constant κ 3% low and 37% (76 cases); Tauc gap 13% low and 23% (31 cases, and 1 with no value). Over amorphous materials of all sorts, they were 1% high and 2% for 50 bond lengths, and 1% high and 13% for 53 coordination numbers. No formation energy or thermal conductivity was compared.", "properties": {"density": {"bar": "met", "least_change_taken_as_resolved": "12%"}, "Young's modulus": {"bar": "missed, with an error in a change of 21% (23% among films), against a bar of 11% and 64% for predicting no change", "least_change_taken_as_resolved": "26%"}, "refractive index": {"bar": "missed, with an error in a change of 4.1% among films, against a bar of 3.5% and 19% for predicting no change", "least_change_taken_as_resolved": "7%"}, "dielectric constant κ": {"bar": "missed, with an error in a change of 37% (45% among films), against a bar of 15% and 90% for predicting no change", "least_change_taken_as_resolved": "57%"}, "Tauc gap": {"bar": "missed, with an error in a change of 23%, against a bar of 9% and 39% for predicting no change", "least_change_taken_as_resolved": "26%"}, "mean bond length": {"bar": "missed, with an error in a change of 2.7% among films, against a bar of 2% and 22% for predicting no change", "least_change_taken_as_resolved": "4%"}, "mean coordination number": {"bar": "missed, with an error in a change of 13% (15% among films), against a bar of 10% and 69% for predicting no change", "least_change_taken_as_resolved": "17%"}}}, "known_limit": "In the comparison with measurements, five of nine films with much La or Zr had a calculated κ of 1.6 to 1.8 times the measured one, though two of LaLuO₃ had a third too little. So a rise in κ that comes from adding either may not be real.", "atoms_in_the_cell": {"Hf": 9, "N": 16, "O": 46, "Zr": 26}, "density_g_per_cm3": 6.516, "youngs_modulus_gpa": 120.328, "mean_coordination": 6.057, "mean_bond_length_angstrom": 2.139, "formation_energy_ev_per_atom": -3.089, "static_dielectric_constant": 27.575, "refractive_index": 2.387, "tauc_gap_ev": 3.368, "bulk_modulus_gpa": 112.878, "shear_modulus_gpa": 45.498, "electronic_dielectric_constant": 5.372, "hse06_gap_between_levels_at_gamma_ev": 3.104, "failures": [], "structure_from_the_learned_potential": {"cubic_cell_side_angstrom": 10.798, "positions_angstrom": {"Hf": [[3.282, 1.714, 8.085], [9.163, 6.349, 9.849], [4.858, 6.427, 4.596], [6.026, 4.022, 9.977], [3.026, 9.272, 7.311], [0.283, 8.073, 1.799], [1.63, 7.092, 9.926], [8.174, 9.644, 0.743], [10.334, 9.197, 5.563]], "N": [[1.535, 8.577, 6.147], [0.903, 4.337, 4.299], [3.373, 4.983, 2.727], [4.832, 3.001, 0.745], [4.308, 7.789, 3.158], [2.316, 8.31, 0.783], [5.06, 2.866, 8.321], [7.44, 0.115, 2.249], [6.747, 7.185, 4.98], [7.256, 5.575, 10.051], [4.5, 5.547, 10.368], [3.354, 10.348, 3.627], [6.277, 8.409, 8.128], [10.663, 7.463, 10.686], [7.042, 0.114, 10.257], [9.23, 7.186, 8.081]], "O": [[9.251, 2.226, 3.37], [2.086, 2.926, 9.199], [1.2, 6.181, 8.199], [1.94, 5.57, 0.414], [10.119, 4.944, 6.619], [6.097, 5.61, 2.776], [10.25, 1.991, 8.954], [10.242, 7.181, 5.278], [6.025, 10.293, 4.48], [8.541, 5.134, 4.469], [10.167, 4.279, 1.538], [7.526, 2.92, 0.212], [1.615, 6.941, 2.897], [9.283, 0.022, 4.701], [7.11, 5.122, 7.111], [7.176, 8.313, 2.141], [10.355, 1.378, 0.759], [0.558, 9.349, 3.7], [4.984, 4.388, 5.118], [1.984, 4.302, 6.789], [7.394, 10.723, 7.119], [6.557, 2.457, 2.884], [4.278, 0.461, 9.424], [9.602, 10.019, 9.874], [10.656, 2.446, 6.444], [9.617, 6.887, 2.413], [4.616, 0.097, 1.383], [1.922, 0.045, 8.353], [2.006, 0.257, 0.413], [7.863, 8.084, 10.277], [4.263, 8.319, 5.833], [7.552, 2.285, 8.196], [3.178, 8.339, 9.03], [1.192, 1.263, 3.309], [8.398, 8.628, 6.185], [9.974, 9.745, 1.619], [3.003, 2.051, 6.097], [2.892, 6.168, 5.259], [1.978, 3.065, 1.413], [5.888, 1.833, 5.377], [3.769, 2.381, 3.6], [10.112, 4.513, 9.56], [10.061, 10.303, 7.347], [5.013, 8.319, 0.516], [8.177, 2.531, 5.727], [4.399, 10.788, 6.925]], "Zr": [[5.474, 9.438, 2.657], [7.803, 6.617, 3.182], [9.527, 3.096, 0.159], [5.091, 3.856, 2.685], [3.628, 6.755, 1.489], [2.823, 3.916, 4.99], [2.74, 1.234, 2.134], [8.467, 6.42, 6.304], [1.06, 6.266, 6.189], [10.272, 0.522, 2.884], [6.17, 0.727, 8.562], [7.464, 1.17, 4.149], [0.417, 3.775, 7.949], [6.298, 8.932, 6.152], [6.354, 3.408, 6.649], [9.82, 3.624, 4.802], [2.516, 8.535, 4.166], [6.364, 1.368, 1.021], [4.219, 0.799, 4.988], [3.549, 9.703, 10.679], [8.444, 9.033, 8.349], [9.106, 1.324, 7.183], [0.362, 0.39, 9.833], [3.109, 3.917, 10.741], [5.978, 7.185, 9.805], [1.145, 4.872, 2.372]]}}, "structure_relaxed_by_dft": {"cubic_cell_side_angstrom": 10.797, "positions_angstrom": {"Hf": [[3.212, 1.707, 8.012], [9.163, 6.392, 10.029], [4.808, 6.423, 4.602], [6.493, 3.784, 9.758], [2.992, 9.288, 7.275], [0.279, 7.999, 1.644], [1.809, 6.998, 9.833], [8.177, 9.639, 0.777], [10.282, 9.185, 5.599]], "N": [[1.488, 8.549, 6.128], [0.924, 4.377, 4.344], [3.464, 5.029, 2.916], [5.107, 3.217, 0.561], [4.247, 7.79, 3.18], [2.36, 8.278, 0.8], [4.983, 2.849, 8.319], [7.725, 0.284, 2.226], [6.714, 7.166, 5.033], [7.18, 5.582, 10.165], [4.23, 5.866, 10.248], [3.309, 10.314, 3.627], [6.209, 8.528, 8.164], [0.018, 7.575, 10.469], [6.888, 0.06, 10.308], [9.108, 7.119, 8.179]], "O": [[9.264, 2.212, 3.459], [2.076, 2.95, 9.147], [1.168, 6.087, 8.182], [1.936, 5.494, 0.432], [10.078, 4.949, 6.614], [6.102, 5.664, 2.735], [10.281, 1.991, 9.013], [10.153, 7.173, 5.255], [6.036, 10.305, 4.424], [8.523, 5.148, 4.446], [10.295, 4.197, 1.693], [7.757, 2.81, 0.24], [1.522, 6.874, 2.858], [9.254, 10.786, 4.743], [7.103, 5.042, 7.295], [7.178, 8.441, 2.293], [10.511, 1.321, 0.776], [0.475, 9.323, 3.69], [4.988, 4.411, 5.232], [1.974, 4.285, 6.782], [7.392, 10.767, 7.135], [6.481, 2.44, 2.974], [4.175, 0.424, 9.364], [9.453, 10.12, 9.871], [10.625, 2.462, 6.503], [9.405, 6.872, 1.938], [4.617, 0.169, 1.422], [1.862, 0.056, 8.265], [2.037, 0.19, 0.375], [7.818, 8.081, 10.323], [4.249, 8.309, 5.845], [7.483, 2.321, 8.361], [3.162, 8.397, 9.011], [1.125, 1.287, 3.257], [8.36, 8.608, 6.261], [10.039, 9.706, 1.528], [2.967, 2.034, 6.026], [2.873, 6.203, 5.301], [2.263, 3.077, 1.297], [5.889, 1.79, 5.438], [3.793, 2.372, 3.535], [10.079, 4.548, 9.635], [10.036, 10.309, 7.381], [5.061, 8.339, 0.598], [8.159, 2.573, 5.819], [4.35, 0.001, 6.871]], "Zr": [[5.369, 9.382, 2.671], [7.8, 6.623, 3.17], [9.729, 3.056, 0.241], [5.138, 3.876, 2.564], [3.622, 6.761, 1.477], [2.853, 3.922, 5.006], [2.674, 1.216, 2.106], [8.411, 6.389, 6.367], [1.019, 6.234, 6.138], [10.205, 0.436, 2.893], [6.082, 0.651, 8.575], [7.504, 1.199, 4.219], [0.408, 3.833, 7.99], [6.27, 8.956, 6.143], [6.249, 3.414, 6.62], [9.834, 3.64, 4.816], [2.42, 8.524, 4.134], [6.441, 1.364, 1.074], [4.211, 0.817, 4.927], [3.603, 9.709, 10.686], [8.394, 9.016, 8.394], [9.093, 1.353, 7.286], [0.358, 0.304, 9.819], [3.323, 3.984, 10.504], [5.912, 7.174, 9.801], [1.317, 4.767, 2.363]]}}, "run_times": ["melt and quench on the learned potential PET-MAD-S 1.6 (with VASP's single points, to correct its pressure), 6 runs (97 to 105 atoms): 6,334 to 11,297 s each on 4 vCPUs (AMD EPYC).", "r²SCAN+rVV10 relaxation in VASP, 6 runs (97 to 105 atoms): 307 to 902 s each on 16 vCPUs (AMD EPYC, Intel Xeon).", "r²SCAN response to a field in VASP, 4 runs (97 atoms): 846 to 2,171 s each on 16 vCPUs (AMD EPYC, Intel Xeon).", "r²SCAN+rVV10 force constants in VASP, 4 runs (97 atoms): 400 to 903 s each on 16 vCPUs (AMD EPYC, Intel Xeon).", "r²SCAN+rVV10 elastic constants in VASP, 6 runs (97 to 105 atoms): 472 to 1,446 s each on 16 vCPUs (AMD EPYC, Intel Xeon).", "HSE06 levels in VASP, 4 runs (97 atoms): 194 to 308 s each on 16 vCPUs (AMD EPYC, Intel Xeon).", "r²SCAN optical spectrum in VASP, 4 runs (97 atoms): 423 to 1,314 s each on 16 vCPUs (AMD EPYC, Intel Xeon)."]}